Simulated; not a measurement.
{"formula": "AgPO3", "space_group": "P2_1/c", "property": "point defect", "of": {"defect": "Ag vacancy"}, "method": {"name": "HSE06 supercell at one k-point, with the atoms held where r²SCAN left them after a search in PBEsol, and corrected for its size", "program": "VASP 6.6.1, with our DFT code for the band gap and the permittivities, and pydefect 0.10.1 for the correction", "known_error": "This sort of defect wasn't checked systematically, but donors' levels deeper than 0.1 eV were 0.3 eV from measured ones on average, and anion vacancies' 0.5 eV; it binds localised holes less deeply than our study in r²SCAN, by up to 2 eV in the widest gaps."}, "notes": ["Charges from +1 to −1 were calculated, in a supercell of 80 atoms whose images lie 10.4 Å apart. There, at one mean-value k-point, away from Γ, VASP relaxed eight defect structures with PBEsol, and then, with r²SCAN, the best at each charge that the defect held. A relaxation stops, often at its first step in the second functional, once it is predicted to gain under 4 meV more in the first or 8 meV in the second, and that gain is counted. One that runs out of steps may have up to 50 meV left. The size correction (after Kumagai and Oba) uses a static permittivity of 7.1 to 10.5 by axis.", "The remaining notes are on the crystal's structure and ground state.", "A crystal with this formula and space group has been made, but this one began from another, predicted structure, and needn't have the same arrangement of atoms.", "r²SCAN puts Cu's and Ag's filled d levels too high, so such a compound's gap is typically 0.8 to 1.5 eV too narrow, and can close."], "caution": "Some of these results are doubtful; see the notes after them.", "structure": {"cell": {"a": 5.825, "b": 4.278, "c": 11.272, "beta": 109.72}, "sites": [["Ag", "4e", 0.1685, 0.139, 0.4222], ["P", "4e", 0.3563, 0.6277, 0.6709], ["O", "4e", 0.1174, 0.4928, 0.6679], ["O", "4e", 0.4335, 0.6309, 0.2868], ["O", "4e", 0.3842, 0.7256, 0.0565]], "relaxed_in": "r²SCAN", "starting_structure": "a calculated one from the Alexandria database"}, "values": {"host_band_gap_eV": 3.82, "stable_charges": [0, -1], "further_charges_may_be_stable": true, "transition_levels": [{"charges": "0/-1", "above_valence_band_eV": null, "below_conduction_band_eV": null}]}, "ground_state": {"method": "r²SCAN", "program": "our DFT code", "energy_above_hull_meV_per_atom": 14, "magnetic_order": "none"}, "notes_on_the_results": {"notes": ["VASP then ran HSE06 on two of the defect's structures and on the perfect cell, with the atoms held. Those are the states that were stable in r²SCAN or might become so, and the hybrid hasn't tested any other charge. The valence-band top is the perfect cell's highest level, moved by r²SCAN's step from its k-point to the true top, and the gap of 3.8 eV is HSE06's by our DFT code.", "As the Fermi level rises through the gap, the defect's charge goes from 0 to −1. (0/−1) isn't settled: at a charge of 0, the study in r²SCAN, with self-interaction taken out, traps its hole, and the hybrid binds it less than that study does, and by under 0.6 eV if at all, on a structure from that study. It isn't known whether the defect can turn positive.", "Counting from the valence-band top, the study from r²SCAN's energies, in the same gap, has (0/−1) at 1.16 eV. That study's energy at a charge of 0 isn't plain r²SCAN's, whose self-interaction tends to spread a carrier. The trapped hole's energy is taken from its orbital, as calculated in the same structure without that carrier.", "At a charge of −1, its 3 nearest O (at first 2.24 to 2.56 Å away) move by up to 0.3 Å outwards.", "With self-interaction taken out, the study in r²SCAN traps a hole 1.16 eV from the valence-band top, at a charge of 0. Methods can differ by half an eV or more on such a carrier, even on one structure.", "These further numbers aren't settled. A state at a charge of 0 isn't counted, since a carrier is bound less than in r²SCAN with its self-interaction taken out. If it is counted, then by HSE06's own states, at 0 and −1, (0/−1) lies 0.40 eV above the valence-band top. The energy of so spread a hole depends on the cell. At its one k-point, the perfect crystal's highest filled level lies 0.13 eV below the valence-band top, and the hole gains up to 0.12 eV by exchange with itself.", "No starting structure put a second hole into the first one's distortion, so a state with two may lie lower than any here, which would deepen its level or add one.", "HSE06 often makes so wide a gap too narrow, by a few tenths of an eV or, in the widest, by over 2 eV, so levels may lie further from one edge or both than is given, and one just inside the true gap may be missed.", "The remaining notes are on the crystal's structure and ground state.", "The crystal's relaxation moved far from the starting structure.", "The crystal lies 14 meV per atom above another structure of this formula, a measured one (COD 2229539) in space group P2_1/c too but with its atoms arranged differently."]}, "run_times": {"this_property": ["Our DFT code, r²SCAN single point (20 atoms, 36 k-points): 13 s on 4 vCPUs (Intel Xeon).", "Our DFT code, r²SCAN single point (20 atoms, 150 k-points): 10 s on 16 vCPUs (Intel Xeon).", "Our DFT code, HSE06 single point (20 atoms, 40 k-points): 70 s on 16 vCPUs (Intel Xeon).", "Our DFT code, r²SCAN single point with band energies (20 atoms, 80 k-points, bands at 4 k-points): 25 s on 4 vCPUs (Intel Xeon).", "Our DFT code, r²SCAN DFPT Γ-point phonons, permittivity and Born charges with their ground state (20 atoms, 60 k-points, further k-points of its own for the field's response): 87 s on 16 vCPUs (Intel Xeon).", "pydefect, finite-size charge corrections, 15 runs: 1 to 3 s each on 4 vCPUs (AMD EPYC), summing to 29 s.", "Its runs, timed or not, include those on the perfect crystal, and the semilocal search for the defect's structures."]}}